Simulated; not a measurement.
{"material": "amorphous SiO₂/largely crystalline HfO₂ with an oxide layer of 50% W and 50% Yb, at 10.9×10¹⁴ cations/cm²", "family": "thinner and thicker dipole layers between amorphous silica and largely crystalline hafnia", "design": {"dopant": "Yb", "codopant": "W", "share": 50, "cations": 12}, "added_cations_1e14_per_cm2": {"W": 5.44, "Yb": 5.44}, "method": "Learned potentials made this structure. NEP89 quenched the two films, and PET-MAD relaxed them, and then, with every mass set to 25 u, melted the middle of the stack at 5000 K, held it at 3200 K for 4.5 ps, cooled it to 1400 K in 9 ps and then to 100 K, and relaxed it. r²SCAN in VASP at 420 eV (PAW, Γ point, dipole correction) then relaxed it for up to 12 steps, towards 0.12 eV/Å. Atoms tagged 0 stayed where the potentials put them, and those tagged 2 moved as one body. A threshold shift is the vacuum step of a blank, which is the same stack with a layer of HfO₂, less this stack's. The learned potential is poor for open 4f shells, so it melted Lu in place of Yb, and only the DFT relaxation tells the two apart. There Yb is trivalent, with its 4f electrons held in the core, so their levels are left out of the gap. Our DFT code has no PAW file of Eu, Gd or Yb with 4f in the core, so VASP calculated these cells. The undoped ones are our DFT code's. The blank's layer has as many cations as this one. What HSE06 adds to the blank is taken from a blank with eight. No cell was tested for whether bonds still join the silica to the hafnia.", "check_against_measurements": "At this dose the method failed its check. With La, Al and Y, mean shifts from the blank were 0.37 V off, where predicting no shift gives 0.29, though the three came out in the measured order. From the stack with no layer, which wasn't the check's zero, they were 0.20 V off. The measured values were interpolated or scaled from other doses, and the other elements and quantities are unchecked at this one. No measured shift was compared for W. No measured shift was compared for Yb.", "limits": "There is no silicon channel, gate metal or fixed charge, and the layer was put at the interface by hand. The potentials have no explicit long-range electrostatics. PET-MAD's energies favour large dipoles more than r²SCAN's do, so it probably exaggerates differences between layers. The slab's free faces can set its gap. The melt's height is fixed by an assumed volume for each oxide, which the added thickness mostly repeats.", "note": "This is one small glass. Its step scatters from glass to glass by 0.6 to 1.2 V, depending on the layer, so only the mean of many is a prediction. A state's shares are of its weight inside VASP's PAW spheres, and another division would give other shares.", "zero_of_the_shifts": "The blank only adds HfO₂ to HfO₂, which should shift nothing, yet its vacuum step lies 0.41 ± 0.05 V from that of the stack with no layer, for an unknown cause. So the zero of these shifts is unsure by about that much, and those from the blank were mostly more negative than the measured ones. This layer's mean shift is negative from the blank and positive from the stack with no layer, so the calculation doesn't show which way it moves a threshold.", "threshold_shift_of_all_cells_V": {"mean": -0.281, "standard_error": 0.092, "cells": 128, "mean_from_the_stack_with_no_layer": 0.129}, "r2SCAN": {"vacuum_step_hafnia_less_silica_eV": -2.244, "slab_gap_eV": 2.448, "highest_filled_state_shares": {"O": 0.96, "Si": 0.01, "Hf": 0.0, "Yb": 0.02, "W": 0.0}, "lowest_empty_state_shares": {"O": 0.22, "Si": 0.0, "Hf": 0.03, "Yb": 0.05, "W": 0.71}, "threshold_shift_V": 1.214, "largest_force_left_eV_per_angstrom": 1.701, "dopants": {"W": {"effective_coordination_number": 4.35, "oxygen_bond_angstrom": 1.838, "share_of_its_oxygens_on_Si": 0.16, "share_of_its_oxygens_on_Hf": 0.32}, "Yb": {"effective_coordination_number": 5.21, "oxygen_bond_angstrom": 2.199, "share_of_its_oxygens_on_Si": 0.44, "share_of_its_oxygens_on_Hf": 0.15}}, "Si_O_Si_bridges": 41, "oxygens_on_one_Si": 14, "O_O_bonds": 0}, "structure_from_the_learned_potentials": {"cell_angstrom": [10.5, 10.5, 32.0], "elements": "O Si O Si O O Si Si O Si O Si O O O O Si O O O O Si Si O O O Si O O O O O Si O O O O Si O O O O Si O O Si Si Si O O O Si O O Si O O O O O O Si Si O O O O O Si Si Si Si O Hf O O Hf O O O Hf Hf O O O Hf O Hf O Hf O O Hf O O O O Hf O O O O O Hf Hf O O Hf Hf O O Hf Hf O Hf O O Hf O O O O O O O O Hf O Hf O Hf O O O O O O Hf O O O Hf Hf Hf O O O O O O O O Yb O O O O O O Yb W W O W O O W O W O O O Yb Yb O O O O Yb O O Yb W", "tags": "001110000111110001010111100110010101011101101011111100110110000000000011112222222112121111212222121111112121222222222121111222211122121211112111111111111111111111111111111111111111111", "positions_angstrom": [[10.264, 2.8, 5.589], [2.263, 7.018, 7.134], [0.135, 4.108, 11.605], [6.262, 9.094, 12.683], [3.418, 6.788, 11.307], [3.798, 2.827, 8.379], [10.419, 5.594, 7.629], [8.931, 3.667, 6.098], [3.517, 6.931, 6.131], [3.543, 5.76, 12.551], [6.885, 1.016, 10.602], [3.877, 2.48, 9.947], [3.466, 3.957, 15.379], [3.76, 2.572, 17.667], [2.628, 7.058, 8.714], [5.298, 7.05, 7.955], [6.586, 6.3, 8.547], [0.467, 0.423, 11.04], [7.691, 7.498, 8.612], [8.937, 6.336, 10.66], [1.378, 5.684, 6.951], [0.384, 0.844, 12.608], [4.298, 2.834, 16.204], [9.166, 2.46, 10.023], [0.598, 10.128, 13.618], [4.754, 1.205, 6.437], [3.985, 2.627, 6.774], [5.754, 9.286, 11.13], [1.344, 2.14, 12.791], [5.816, 10.239, 8.408], [1.142, 0.468, 6.22], [4.294, 0.933, 10.203], [9.658, 3.0, 8.659], [4.335, 1.421, 15.321], [2.437, 2.69, 6.226], [2.624, 4.451, 12.411], [10.167, 6.987, 8.406], [5.896, 4.684, 11.174], [5.024, 3.44, 10.633], [10.275, 1.564, 18.675], [7.506, 3.908, 5.312], [1.796, 8.723, 10.677], [5.723, 0.101, 10.054], [3.308, 9.922, 7.53], [7.347, 4.43, 11.843], [5.055, 7.336, 6.367], [0.579, 9.631, 10.114], [9.078, 7.465, 9.481], [6.153, 5.776, 10.01], [5.755, 10.436, 13.531], [9.623, 8.858, 10.087], [10.216, 5.706, 11.566], [1.452, 8.335, 6.626], [1.031, 9.946, 8.626], [2.23, 7.224, 10.299], [2.389, 2.818, 10.494], [5.306, 8.948, 6.144], [0.993, 6.316, 10.788], [1.807, 5.752, 16.354], [5.923, 6.235, 5.502], [10.247, 4.506, 8.812], [1.723, 9.815, 7.204], [6.281, 4.722, 6.073], [6.855, 5.044, 7.562], [4.933, 3.802, 6.145], [8.547, 2.899, 7.481], [9.44, 5.187, 6.408], [0.447, 2.175, 8.074], [0.943, 2.064, 6.505], [4.836, 10.209, 7.102], [1.596, 3.384, 11.792], [3.2, 5.556, 15.483], [9.866, 9.622, 16.355], [5.833, 1.387, 22.572], [0.605, 6.329, 26.625], [0.6, 8.771, 26.686], [9.354, 2.383, 26.264], [2.35, 6.378, 24.666], [4.1, 6.328, 26.623], [2.352, 1.131, 24.682], [2.35, 7.624, 26.255], [0.717, 4.114, 21.102], [7.564, 3.829, 19.061], [9.351, 9.103, 24.873], [7.564, 5.226, 22.976], [5.853, 2.383, 26.264], [4.007, 10.494, 22.969], [4.034, 9.225, 21.338], [9.464, 5.294, 16.928], [2.338, 6.676, 22.596], [5.848, 6.382, 24.665], [9.368, 5.045, 21.099], [0.604, 4.966, 25.148], [2.351, 3.849, 24.867], [7.602, 8.771, 26.688], [0.602, 3.528, 26.683], [7.625, 2.517, 22.749], [9.351, 7.627, 26.256], [0.234, 9.118, 19.167], [4.202, 4.88, 19.259], [6.126, 9.443, 16.823], [7.09, 8.876, 19.403], [2.384, 0.08, 20.891], [9.342, 6.511, 22.55], [4.102, 10.217, 25.164], [0.656, 10.494, 22.965], [9.354, 6.379, 24.669], [7.547, 3.941, 21.228], [7.603, 10.219, 25.166], [5.853, 3.853, 24.869], [7.603, 1.086, 26.641], [2.352, 2.381, 26.264], [0.602, 10.218, 25.165], [9.355, 3.849, 24.865], [7.605, 4.965, 25.146], [0.605, 1.084, 26.641], [4.1, 8.769, 26.684], [0.555, 9.117, 21.332], [4.103, 1.083, 26.64], [0.732, 4.381, 19.007], [5.781, 2.761, 21.028], [7.473, 7.746, 22.71], [4.112, 7.818, 22.87], [5.853, 9.107, 24.877], [7.605, 3.528, 26.679], [5.852, 1.135, 24.682], [5.851, 7.625, 26.255], [0.58, 7.734, 22.842], [7.736, 9.221, 21.397], [5.357, 7.653, 20.747], [4.101, 4.965, 25.147], [2.351, 9.104, 24.873], [2.336, 8.07, 21.055], [9.353, 1.13, 24.683], [9.357, 7.917, 21.074], [7.6, 6.33, 26.619], [0.548, 2.521, 22.382], [9.319, 1.361, 22.529], [0.597, 5.221, 22.963], [7.869, 8.839, 12.979], [4.101, 3.526, 26.68], [4.115, 3.976, 21.254], [2.334, 1.385, 22.492], [5.796, 6.594, 22.591], [4.021, 2.511, 22.768], [2.362, 5.255, 21.157], [9.31, 1.246, 12.965], [2.52, 2.704, 20.667], [8.917, 2.45, 20.589], [8.38, 0.183, 18.273], [5.936, 3.089, 16.032], [4.388, 6.246, 16.26], [7.362, 4.632, 16.871], [5.914, 10.321, 21.262], [5.71, 7.817, 13.537], [7.671, 0.0, 23.052], [3.982, 7.53, 18.572], [6.433, 6.327, 17.986], [8.568, 2.749, 17.058], [9.165, 10.014, 14.31], [6.087, 1.402, 14.606], [5.111, 6.423, 19.227], [7.24, 6.03, 15.169], [10.442, 10.313, 17.9], [9.709, 6.116, 13.028], [3.13, 6.286, 14.027], [6.295, 10.144, 18.443], [4.168, 5.215, 22.955], [8.396, 2.122, 18.689], [4.562, 10.228, 19.061], [9.354, 10.428, 21.127], [6.527, 1.495, 18.642], [8.03, 2.338, 11.644], [7.626, 6.329, 13.113], [1.644, 0.244, 17.562], [6.469, 2.536, 13.366], [5.948, 5.323, 20.963], [5.124, 5.35, 12.463], [5.844, 7.497, 15.691], [0.725, 3.14, 16.468], [7.588, 0.796, 15.312], [2.896, 1.247, 18.956], [0.583, 4.656, 17.224]]}, "structure_after_r2SCAN": {"cell_angstrom": [10.5, 10.5, 32.0], "elements": "O Si O Si O O Si Si O Si O Si O O O O Si O O O O Si Si O O O Si O O O O O Si O O O O Si O O O O Si O O Si Si Si O O O Si O O Si O O O O O O Si Si O O O O O Si Si Si Si O Hf O O Hf O O O Hf Hf O O O Hf O Hf O Hf O O Hf O O O O Hf O O O O O Hf Hf O O Hf Hf O O Hf Hf O Hf O O Hf O O O O O O O O Hf O Hf O Hf O O O O O O Hf O O O Hf Hf Hf O O O O O O O O Yb O O O O O O Yb W W O W O O W O W O O O Yb Yb O O O O Yb O O Yb W", "tags": "001110000111110001010111100110010101011101101011111100110110000000000011112222222112121111212222121111112121222222222121111222211122121211112111111111111111111111111111111111111111111", "positions_angstrom": [[10.264, 2.8, 5.589], [2.263, 7.018, 7.134], [0.15, 4.096, 11.56], [6.01, 8.814, 12.388], [3.379, 6.759, 11.398], [3.798, 2.827, 8.379], [10.419, 5.594, 7.629], [8.931, 3.667, 6.098], [3.517, 6.931, 6.131], [3.58, 5.713, 12.607], [6.874, 0.7, 10.691], [3.94, 2.454, 9.931], [3.288, 3.428, 15.051], [3.476, 2.133, 17.377], [2.628, 7.058, 8.714], [5.298, 7.05, 7.955], [6.586, 6.3, 8.547], [0.539, 0.464, 10.975], [7.691, 7.498, 8.612], [8.931, 6.295, 10.625], [1.378, 5.684, 6.951], [0.382, 0.829, 12.55], [4.094, 2.312, 15.934], [9.117, 2.433, 9.995], [0.547, 10.019, 13.453], [4.754, 1.205, 6.437], [3.985, 2.627, 6.774], [5.505, 9.05, 10.863], [1.323, 2.129, 12.801], [5.816, 10.239, 8.408], [1.142, 0.468, 6.22], [4.268, 0.894, 10.196], [9.658, 3.0, 8.659], [4.129, 0.951, 15.032], [2.437, 2.69, 6.226], [2.453, 4.57, 12.631], [10.167, 6.987, 8.406], [5.94, 4.584, 11.104], [5.247, 3.29, 10.474], [10.164, 1.001, 18.182], [7.506, 3.908, 5.312], [1.83, 8.721, 10.698], [5.641, -0.022, 10.018], [3.308, 9.922, 7.53], [7.362, 4.341, 11.835], [5.055, 7.336, 6.367], [0.614, 9.625, 10.114], [9.082, 7.468, 9.478], [6.176, 5.757, 10.023], [5.529, 10.155, 13.218], [9.66, 8.834, 10.138], [10.217, 5.684, 11.523], [1.452, 8.335, 6.626], [1.031, 9.946, 8.626], [2.243, 7.217, 10.309], [2.573, 2.962, 10.639], [5.306, 8.948, 6.144], [0.985, 6.322, 10.762], [1.868, 5.342, 16.226], [5.923, 6.235, 5.502], [10.247, 4.506, 8.812], [1.723, 9.815, 7.204], [6.281, 4.722, 6.073], [6.855, 5.044, 7.562], [4.933, 3.802, 6.145], [8.547, 2.899, 7.481], [9.44, 5.187, 6.408], [0.447, 2.175, 8.074], [0.943, 2.064, 6.505], [4.836, 10.209, 7.102], [1.606, 3.416, 11.865], [3.267, 4.974, 15.483], [9.513, 8.874, 15.724], [5.244, 0.978, 21.882], [0.009, 5.888, 25.94], [0.004, 8.329, 26.002], [8.759, 1.941, 25.579], [1.755, 5.937, 23.981], [3.505, 5.886, 25.938], [1.756, 0.689, 23.997], [1.755, 7.183, 25.57], [0.04, 3.621, 20.572], [7.208, 3.277, 18.488], [8.755, 8.662, 24.188], [6.981, 4.771, 22.325], [5.258, 1.941, 25.579], [3.411, 10.044, 22.318], [3.439, 8.799, 20.681], [9.237, 5.01, 16.234], [1.752, 6.225, 21.918], [5.253, 5.941, 23.981], [8.769, 4.68, 20.452], [0.008, 4.524, 24.463], [1.756, 3.407, 24.182], [7.007, 8.329, 26.003], [0.006, 3.086, 25.998], [7.082, 2.031, 21.976], [8.756, 7.185, 25.572], [-0.163, 8.5, 18.54], [3.507, 4.725, 18.744], [5.627, 9.278, 16.2], [6.596, 8.596, 18.741], [1.788, -0.351, 20.251], [8.73, 6.095, 21.887], [3.506, 9.776, 24.479], [0.046, 10.03, 22.297], [8.759, 5.937, 23.984], [6.993, 3.508, 20.53], [7.007, 9.777, 24.482], [5.258, 3.412, 24.184], [7.008, 0.644, 25.956], [1.757, 1.939, 25.58], [0.006, 9.776, 24.48], [8.76, 3.407, 24.18], [7.01, 4.523, 24.461], [0.01, 0.642, 25.956], [3.504, 8.328, 26.0], [-0.014, 8.663, 20.673], [3.508, 0.642, 25.955], [0.183, 3.923, 18.479], [5.184, 2.364, 20.376], [6.852, 7.298, 22.001], [3.541, 7.36, 22.179], [5.257, 8.666, 24.192], [7.01, 3.086, 25.994], [5.257, 0.693, 23.997], [5.256, 7.184, 25.57], [-0.003, 7.275, 22.164], [7.164, 8.807, 20.733], [4.747, 7.221, 20.037], [3.506, 4.523, 24.463], [1.755, 8.662, 24.189], [1.763, 7.627, 20.404], [8.757, 0.688, 23.998], [8.768, 7.522, 20.441], [7.004, 5.889, 25.934], [-0.003, 2.074, 21.919], [8.792, 0.895, 21.872], [-0.045, 4.78, 22.34], [7.635, 8.554, 12.6], [3.506, 3.084, 25.996], [3.498, 3.565, 20.569], [1.764, 0.952, 21.853], [5.21, 6.132, 21.894], [3.451, 2.059, 22.101], [1.704, 4.775, 20.577], [9.284, 1.154, 12.831], [1.865, 2.286, 20.112], [8.737, 2.13, 20.016], [8.224, -0.209, 17.51], [5.737, 2.596, 15.796], [4.664, 5.165, 16.342], [7.093, 4.331, 16.446], [5.314, 9.903, 20.603], [5.46, 7.564, 13.252], [7.1, -0.449, 22.383], [4.088, 7.454, 17.46], [6.429, 5.851, 17.888], [8.47, 2.411, 16.568], [9.028, 9.674, 13.798], [5.935, 1.039, 14.356], [4.729, 6.063, 18.468], [6.913, 5.889, 14.936], [10.06, 9.664, 17.227], [9.689, 6.111, 12.983], [3.493, 6.071, 14.263], [5.587, 9.822, 17.911], [3.595, 4.764, 22.264], [8.272, 1.622, 18.118], [3.875, 9.947, 18.479], [8.762, 10.02, 20.414], [6.332, 0.978, 18.183], [7.936, 2.193, 11.57], [7.601, 6.247, 12.996], [1.23, -0.36, 16.752], [6.269, 2.251, 13.159], [5.445, 4.882, 20.291], [5.05, 5.095, 12.371], [5.322, 7.148, 15.37], [0.555, 2.824, 15.995], [7.517, 0.421, 14.879], [2.007, 0.911, 18.318], [0.316, 4.349, 16.731]]}, "run_times": ["melt and quench of 2 cells with the learned potential PET-MAD, 64 runs (183 atoms): 2,363 to 5,221 s each on 4 vCPUs (AMD EPYC, Intel Xeon).", "r²SCAN relaxation in VASP, 128 runs (183 atoms): 1,918 to 6,652 s each on 16 vCPUs (AMD EPYC, Intel Xeon).", "HSE06 single point in VASP, 4 runs (183 atoms): 1,917 to 3,871 s each on 16 vCPUs (AMD EPYC)."]}